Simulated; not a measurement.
{"formula": "BiZr4Te3", "space_group": "Pmmn", "property": "electric field gradients and quadrupole couplings", "method": {"name": "r²SCAN+rVV10", "program": "dft", "known_error": "In our tests on 74 crystals, 83 quadrupole couplings of various elements lay typically 10% from the measured ones, and within 25% four times in five, though small ones can be far off."}, "notes": ["The gradients are for atoms at rest. Vzz is the tensor's principal value of largest size. A coupling is the size of eQVzz/h, for the isotope's tabulated quadrupole moment Q (Stone, IAEA, INDC(NDS)-0833, 2021, and for Bi arXiv:2503.19488). A site's number counts its element's sites in the structure's order. The gradients are calculated with harder PAW data than usual, which can change the gradients at elements other than Bi by about a tenth.", "Spin–orbit coupling is left out, which can move the gradients at and beside Bi and Te. In our tests it moved some heavy elements' by next to nothing, and Bi's in Bi₂Se₃ by over half."], "values": {"sites": {"Bi": {"Vzz_1e21_V_per_m2": 25.7, "asymmetry": 0.04, "Vzz_axis": "along c (towards a neighbouring Zr)", "isotope": "209Bi", "quadrupole_coupling_size_MHz": 262, "highest_NQR_line_MHz": 43.7}, "Zr1": {"Vzz_1e21_V_per_m2": 2.95, "asymmetry": 0.06, "isotope": "91Zr", "quadrupole_coupling_size_MHz": 12.6, "highest_NQR_line_MHz": 3.76}, "Zr2": {"Vzz_1e21_V_per_m2": 5.13, "asymmetry": 0.44, "isotope": "91Zr", "quadrupole_coupling_size_MHz": 21.8, "highest_NQR_line_MHz": 6.33}, "Zr3": {"Vzz_1e21_V_per_m2": 4.39, "asymmetry": 0.26, "isotope": "91Zr", "quadrupole_coupling_size_MHz": 18.7, "highest_NQR_line_MHz": 5.53}, "Te1": {"Vzz_1e21_V_per_m2": 9.09, "asymmetry": 0.18}, "Te2": {"Vzz_1e21_V_per_m2": 9.08, "asymmetry": 0.02}}}, "structure": {"origin_choice": 2, "cell": {"a": 5.364, "b": 10.728, "c": 7.151}, "sites": [["Bi", "2a", 0.25, 0.25, 0.1851], ["Zr", "2a", 0.25, 0.25, 0.6286], ["Zr", "2b", 0.25, 0.75, 0.6242], ["Zr", "4e", 0.25, 0.5006, 0.3719], ["Te", "2b", 0.25, 0.75, 0.1997], ["Te", "4e", 0.25, 0.5006, 0.7965]], "relaxed_in": "r²SCAN+rVV10", "starting_structure": "a calculated one from the Alexandria database"}, "ground_state": {"method": "r²SCAN+rVV10", "program": "dft", "energy_above_hull_meV_per_atom": 31, "magnetic_order": "none"}, "notes_on_the_results": {"notes": ["By Löwdin's projections, Bi's p orbital along the axis of Vzz holds 1.17 electrons, and the two across it 1.22 each on average. These counts move charge from anions to cations, so they compare only between sites with like neighbours, and to about 0.03 electron. In our tests an imbalance of under 0.2 electron followed the gradient poorly.", "At Zr1, Zr2, Zr3, Te1 and Te2, a coarser mesh of k-points may change the gradient by up to a quarter, or by 0.04 × 10²¹ V/m² where it is small."]}, "run_times": {"this_property": ["r²SCAN+rVV10 single point with electric field gradients, 2 runs (16 atoms, 800 eV cutoff): 40 s (210 k-points) and 64 s (480 k-points) on 16 vCPUs (AMD EPYC).", "r²SCAN+rVV10 single point (16 atoms, 240 k-points): 20 s on 16 vCPUs (AMD EPYC).", "Together these used 33 vCPU-minutes."]}}